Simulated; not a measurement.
{"material": "amorphous SiO₂/largely crystalline HfO₂ with an oxide layer of Sc", "family": "dipole layers between amorphous silica and largely crystalline hafnia", "design": {"dopant": "Sc", "codopant": null, "share": 50}, "added_cations_1e14_per_cm2": {"Sc": 7.26}, "method": "Learned potentials made this structure. NEP89 quenched the two films, and PET-MAD relaxed them, and then, with every mass set to 25 u, melted the middle of the stack at 5000 K, held it at 3200 K for 4.5 ps, cooled it to 1400 K in 9 ps and then to 100 K, and relaxed it. r²SCAN at 500 eV (PAW, Γ point, dipole correction) then relaxed it for up to 12 steps, towards 0.12 eV/Å. Atoms tagged 0 stayed where the potentials put them, and those tagged 2 moved as one body. The undoped stacks' and crystalline oxides' values were calculated beforehand in the DFT code, with the same PAW files. A threshold shift is the vacuum step of a blank, which is the same stack with a layer of HfO₂, less this stack's.", "check_against_measurements": "This method missed its check: for six elements, differences between mean shifts were 0.32 V off, where 0.25 was allowed and predicting no change gives 0.44. That supports a large change's direction, and not its size. The other quantities are unchecked. Measured with Sc alone, in other stacks: −0.05 V for a whole film of its oxide, with fixed charge taken out (Adachi et al., ECS Transactions 11(4), 157, 2007).", "limits": "There is no silicon channel, gate metal or fixed charge, and the layer was put at the interface by hand. The potentials have no explicit long-range electrostatics. PET-MAD's energies favour large dipoles more than r²SCAN's do, so it probably exaggerates differences between layers. The slab's free faces can set its gap. The melt's height is fixed by an assumed volume for each oxide, which the added thickness mostly repeats.", "note": "This is one small glass. Its step scatters from glass to glass by 0.6 to 1.2 V, depending on the layer, so only the mean of many is a prediction. A state's shares are as the DFT code divides it among the atoms, and another division would give other shares.", "zero_of_the_shifts": "The blank only adds HfO₂ to HfO₂, which should shift nothing, yet its vacuum step lies 0.26 ± 0.05 V from that of the stack with no layer, for an unknown cause. So the zero of these shifts is unsure by about that much, and those from the blank were mostly more negative than the measured ones. This layer's mean shift is negative from the blank and positive from the stack with no layer, so the calculation doesn't show which way it moves a threshold.", "threshold_shift_of_all_cells_V": {"mean": -0.062, "standard_error": 0.065, "cells": 127, "mean_from_the_stack_with_no_layer": 0.209}, "r2SCAN": {"vacuum_step_hafnia_less_silica_eV": -1.078, "slab_gap_eV": 4.312, "highest_filled_state_shares": {"O": 0.93, "Si": 0.01, "Hf": 0.03, "Sc": 0.03}, "lowest_empty_state_shares": {"O": 0.28, "Si": 0.01, "Hf": 0.3, "Sc": 0.41}, "threshold_shift_V": 0.33, "largest_force_left_eV_per_angstrom": 0.053, "dopants": {"Sc": {"effective_coordination_number": 4.77, "oxygen_bond_angstrom": 2.068, "share_of_its_oxygens_on_Si": 0.47, "share_of_its_oxygens_on_Hf": 0.6}}, "Si_O_Si_bridges": 40, "oxygens_on_one_Si": 16, "O_O_bonds": 0}, "structure_from_the_learned_potentials": {"cell_angstrom": [10.5, 10.5, 29.0], "elements": "O Si Si O Si Si O O O O O O O O Si Si O Si O O Si O Si O O O O O O O O O Si Si Si Si O Si O O O O O O O O O Si Si Si O O Si O Si Si Si O O Si O Si O O O O O O O O Si O O O O Hf O Hf Hf O O Hf O O Hf O O O O O O O O O Hf O O O O Hf Hf O Hf Hf Hf O O Hf O Hf O O Hf Hf Hf O Hf O Hf Hf O Hf O O O O O O O O O O O O Hf O O Hf O O Hf Hf O O O Sc O O Sc Sc O Sc O Sc Sc Sc O O O O O Sc O O", "tags": "00111101010010011110101010000111100000111001111110000100010111100000100121211221211121122222111212121221122221222221121211111112212111122221121211111111111111111111", "positions_angstrom": [[3.792, 8.636, 7.839], [7.759, 6.128, 6.106], [9.848, 1.218, 9.674], [7.971, 0.837, 12.663], [0.154, 8.669, 9.202], [1.922, 8.379, 11.891], [2.529, 9.743, 5.91], [4.346, 5.15, 10.064], [0.84, 8.974, 7.713], [9.672, 7.361, 9.187], [9.82, 1.981, 8.241], [0.315, 0.647, 6.221], [1.293, 8.312, 10.356], [5.934, 2.507, 5.815], [5.158, 8.145, 8.58], [6.518, 0.456, 12.061], [9.176, 1.012, 17.068], [3.152, 1.347, 9.201], [5.653, 1.545, 12.94], [5.305, 6.587, 8.198], [2.589, 3.16, 16.528], [7.894, 6.068, 7.717], [2.561, 3.249, 11.526], [7.062, 10.428, 5.77], [6.306, 0.687, 10.464], [6.581, 5.103, 5.658], [7.075, 1.338, 7.968], [5.059, 8.904, 5.532], [7.426, 7.683, 5.697], [5.2, 8.34, 10.138], [3.545, 8.805, 12.089], [6.132, 9.404, 12.284], [7.913, 3.534, 10.488], [0.003, 4.905, 6.245], [1.467, 10.311, 6.994], [2.9, 5.617, 6.039], [6.392, 8.9, 7.837], [5.436, 4.038, 6.123], [3.856, 3.782, 12.347], [1.257, 4.059, 11.903], [8.771, 2.16, 10.453], [0.161, 3.307, 6.091], [8.515, 2.015, 5.919], [10.343, 5.332, 14.754], [1.869, 7.227, 12.955], [0.607, 1.354, 10.708], [2.978, 0.228, 10.383], [9.191, 10.004, 16.423], [6.1, 1.662, 9.197], [7.073, 1.446, 6.349], [10.377, 5.223, 7.843], [4.625, 1.343, 8.547], [3.629, 8.592, 6.203], [8.666, 4.843, 9.868], [6.535, 8.962, 6.198], [9.963, 1.967, 6.621], [4.356, 5.309, 8.462], [9.045, 9.969, 14.823], [9.2, 5.596, 5.524], [1.844, 0.623, 11.465], [1.22, 9.882, 12.314], [5.07, 8.324, 11.727], [9.782, 10.067, 9.525], [1.372, 5.433, 5.571], [4.016, 4.548, 5.452], [2.956, 5.472, 7.664], [5.168, 4.098, 7.738], [2.117, 0.875, 8.068], [5.289, 9.383, 17.536], [3.246, 7.139, 5.631], [9.157, 5.873, 8.696], [1.048, 0.613, 14.826], [4.219, 7.426, 23.548], [2.158, 3.171, 14.964], [0.721, 10.24, 23.503], [5.831, 10.261, 19.367], [5.344, 8.65, 14.738], [0.721, 3.62, 22.014], [4.221, 8.872, 22.026], [5.704, 3.93, 14.125], [5.973, 5.035, 21.532], [2.21, 5.079, 19.343], [7.738, 3.808, 19.913], [6.414, 1.372, 18.195], [4.22, 3.619, 22.016], [0.584, 6.343, 19.622], [9.539, 2.557, 13.764], [5.973, 10.285, 21.542], [0.72, 4.986, 23.488], [7.718, 10.24, 23.503], [7.723, 4.987, 23.489], [2.471, 5.034, 21.533], [6.243, 3.965, 17.714], [10.434, 9.188, 17.021], [2.636, 10.414, 19.49], [7.718, 2.182, 23.544], [6.984, 1.488, 15.451], [7.718, 7.427, 23.547], [4.212, 1.177, 19.583], [5.97, 6.282, 23.118], [5.764, 4.929, 15.891], [4.218, 2.18, 23.547], [0.721, 8.874, 22.029], [7.466, 2.629, 13.77], [7.846, 2.438, 17.131], [2.471, 2.505, 21.731], [9.471, 7.759, 21.737], [7.72, 8.873, 22.027], [9.469, 10.286, 21.547], [6.175, 5.09, 19.453], [5.97, 7.759, 21.736], [2.47, 10.286, 21.544], [9.47, 6.28, 23.119], [9.469, 1.038, 23.128], [2.47, 6.282, 23.118], [0.925, 9.175, 19.877], [9.49, 5.047, 19.431], [0.72, 2.182, 23.543], [7.423, 7.635, 18.024], [5.97, 1.034, 23.125], [2.597, 6.815, 18.273], [0.854, 7.962, 18.329], [4.222, 0.728, 15.294], [4.148, 9.144, 19.919], [0.69, 3.832, 19.899], [2.819, 8.487, 15.569], [2.659, 1.739, 17.388], [9.469, 2.507, 21.733], [4.224, 10.238, 23.5], [6.491, 3.163, 9.743], [4.221, 4.986, 23.489], [5.604, 6.68, 18.252], [7.815, 6.3, 19.527], [2.01, 4.283, 17.504], [9.085, 5.394, 16.189], [9.471, 5.034, 21.531], [5.968, 2.506, 21.732], [7.719, 3.621, 22.014], [2.471, 7.76, 21.736], [4.218, 4.118, 19.638], [5.917, 10.132, 15.744], [2.47, 1.037, 23.126], [7.345, 8.978, 19.614], [0.72, 7.426, 23.547], [7.358, 3.916, 11.982], [0.59, 3.842, 13.787], [2.466, 9.384, 17.835], [4.324, 6.248, 15.652], [3.679, 7.512, 14.157], [5.344, 4.914, 11.744], [9.492, 6.765, 17.697], [4.668, 2.543, 18.227], [4.239, 3.396, 16.313], [10.073, 0.529, 13.635], [2.389, 10.442, 15.976], [4.17, 2.435, 14.108], [7.744, 9.297, 16.822], [5.198, 6.841, 12.392], [2.464, 1.78, 12.421], [9.242, 3.992, 17.657], [2.836, 2.769, 9.965], [3.952, 7.763, 17.16], [7.284, 6.342, 16.225], [7.819, 3.859, 15.525]]}, "structure_after_r2SCAN": {"cell_angstrom": [10.5, 10.5, 29.0], "elements": "O Si Si O Si Si O O O O O O O O Si Si O Si O O Si O Si O O O O O O O O O Si Si Si Si O Si O O O O O O O O O Si Si Si O O Si O Si Si Si O O Si O Si O O O O O O O O Si O O O O Hf O Hf Hf O O Hf O O Hf O O O O O O O O O Hf O O O O Hf Hf O Hf Hf Hf O O Hf O Hf O O Hf Hf Hf O Hf O Hf Hf O Hf O O O O O O O O O O O O Hf O O Hf O O Hf Hf O O O Sc O O Sc Sc O Sc O Sc Sc Sc O O O O O Sc O O", "tags": "00111101010010011110101010000111100000111001111110000100010111100000100121211221211121122222111212121221122221222221121211111112212111122221121211111111111111111111", "positions_angstrom": [[3.792, 8.636, 7.839], [7.759, 6.128, 6.106], [9.779, 1.213, 9.66], [7.742, 0.908, 12.616], [0.085, 8.686, 9.158], [1.797, 8.358, 11.823], [2.529, 9.743, 5.91], [4.323, 5.135, 10.052], [0.84, 8.974, 7.713], [9.623, 7.372, 9.166], [9.82, 1.981, 8.241], [0.315, 0.647, 6.221], [1.221, 8.334, 10.29], [5.934, 2.507, 5.815], [5.158, 8.145, 8.58], [6.315, 0.484, 12.009], [8.742, 1.064, 17.032], [3.144, 1.352, 9.201], [5.399, 1.608, 12.78], [5.305, 6.587, 8.198], [2.16, 3.176, 16.303], [7.894, 6.068, 7.717], [2.33, 3.281, 11.44], [7.062, 10.428, 5.77], [6.258, 0.628, 10.4], [6.581, 5.103, 5.658], [7.075, 1.338, 7.968], [5.059, 8.904, 5.532], [7.426, 7.683, 5.697], [5.184, 8.333, 10.142], [3.418, 8.728, 12.024], [5.953, 9.443, 12.304], [7.858, 3.554, 10.48], [0.003, 4.905, 6.245], [1.467, 10.311, 6.994], [2.9, 5.617, 6.039], [6.392, 8.9, 7.837], [5.436, 4.038, 6.123], [3.54, 3.907, 12.3], [0.953, 4.003, 11.721], [8.722, 2.172, 10.449], [0.161, 3.307, 6.091], [8.515, 2.015, 5.919], [9.896, 5.437, 14.627], [1.674, 7.168, 12.839], [0.534, 1.29, 10.689], [2.962, 0.252, 10.403], [8.789, 10.078, 16.335], [6.088, 1.655, 9.18], [7.073, 1.446, 6.349], [10.377, 5.223, 7.843], [4.625, 1.343, 8.547], [3.629, 8.592, 6.203], [8.646, 4.845, 9.864], [6.535, 8.962, 6.198], [9.963, 1.967, 6.621], [4.356, 5.309, 8.462], [8.687, 10.099, 14.737], [9.2, 5.596, 5.524], [1.78, 0.598, 11.456], [1.164, 9.853, 12.288], [4.97, 8.301, 11.724], [9.688, 10.064, 9.472], [1.372, 5.433, 5.571], [4.016, 4.548, 5.452], [2.956, 5.472, 7.664], [5.168, 4.098, 7.738], [2.117, 0.875, 8.068], [4.882, 9.344, 17.411], [3.246, 7.139, 5.631], [9.157, 5.873, 8.696], [0.752, 0.68, 14.678], [3.671, 7.408, 23.396], [1.733, 3.272, 14.751], [0.174, 10.222, 23.352], [5.314, 10.27, 19.237], [5.06, 8.631, 14.653], [0.173, 3.602, 21.862], [3.674, 8.854, 21.874], [5.405, 3.994, 13.94], [5.425, 5.017, 21.38], [1.696, 5.048, 19.191], [7.206, 3.797, 19.752], [5.911, 1.374, 18.059], [3.672, 3.602, 21.864], [0.076, 6.332, 19.468], [9.251, 2.641, 13.722], [5.425, 10.267, 21.39], [0.172, 4.968, 23.337], [7.17, 10.222, 23.351], [7.175, 4.969, 23.337], [1.923, 5.016, 21.381], [5.742, 3.97, 17.572], [10.051, 9.257, 16.874], [2.116, 10.371, 19.35], [7.17, 2.164, 23.392], [6.59, 1.536, 15.365], [7.17, 7.409, 23.395], [3.672, 1.161, 19.388], [5.422, 6.264, 22.967], [5.358, 4.929, 15.75], [3.671, 2.162, 23.395], [0.173, 8.856, 21.877], [7.185, 2.674, 13.71], [7.399, 2.474, 17.07], [1.923, 2.487, 21.579], [8.923, 7.741, 21.585], [7.173, 8.855, 21.876], [8.921, 10.268, 21.395], [5.654, 5.094, 19.31], [5.422, 7.741, 21.584], [1.922, 10.268, 21.392], [8.922, 6.263, 22.967], [8.921, 1.02, 22.976], [1.922, 6.264, 22.967], [0.406, 9.15, 19.719], [8.975, 5.073, 19.306], [0.173, 2.164, 23.391], [6.914, 7.671, 17.896], [5.422, 1.017, 22.974], [2.09, 6.78, 18.128], [0.363, 7.946, 18.171], [3.869, 0.718, 15.106], [3.635, 9.125, 19.771], [0.158, 3.826, 19.74], [2.494, 8.496, 15.422], [2.242, 1.743, 17.128], [8.922, 2.489, 21.581], [3.677, 10.22, 23.348], [6.458, 3.146, 9.728], [3.674, 4.968, 23.337], [5.096, 6.687, 18.131], [7.298, 6.306, 19.369], [1.6, 4.246, 17.347], [8.638, 5.465, 16.062], [8.923, 5.016, 21.379], [5.421, 2.488, 21.58], [7.171, 3.603, 21.862], [1.923, 7.742, 21.584], [3.703, 4.1, 19.491], [5.542, 10.144, 15.644], [1.922, 1.019, 22.974], [6.829, 8.987, 19.501], [0.173, 7.408, 23.396], [7.253, 3.958, 11.948], [0.214, 4.006, 13.609], [2.02, 9.35, 17.692], [3.908, 6.223, 15.56], [3.417, 7.492, 14.069], [5.19, 4.889, 11.804], [9.0, 6.854, 17.549], [4.159, 2.536, 18.052], [3.821, 3.382, 16.073], [9.761, 0.616, 13.538], [2.034, 10.433, 15.832], [3.842, 2.446, 13.962], [7.357, 9.332, 16.715], [5.101, 6.828, 12.391], [2.332, 1.817, 12.374], [8.778, 4.06, 17.536], [2.745, 2.774, 9.919], [3.486, 7.744, 17.079], [6.813, 6.365, 16.105], [7.424, 3.891, 15.439]]}, "run_times": ["melt and quench of 2 cells with the learned potential PET-MAD, 64 runs (164 atoms): 3,988 to 5,623 s each on 4 vCPUs (AMD EPYC).", "r²SCAN relaxation, 127 runs (164 atoms): 100 to 1,087 s each on 16 vCPUs (AMD EPYC, Intel Xeon).", "HSE06 single point, 4 runs (164 atoms): 388 to 533 s each on 16 vCPUs (AMD EPYC)."]}